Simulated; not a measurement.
{"formula": "Ca11Al14O32", "space_group": "C2", "property": "infrared spectrum", "method": {"name": "r²SCAN, from the harmonic vibrations at Γ and the Born charges", "program": "dft", "known_error": "In our tests of r²SCAN on 200 measured infrared and Raman lines of 41 crystals, half of the frequencies were within 1.6% and nine in ten within 7%, soft ones worst, but no intensity was compared with a measurement."}, "notes": ["By symmetry, the optical modes are 82A + 86B, seen in both Raman and infrared spectra.", "Only a few kinds of bond are examined in naming a mode's motion, so it may also stretch others.", "The lines are at their harmonic, transverse frequencies. Stability away from Γ wasn't calculated. Intensities are areas, averaged over directions and for a mole of the formula as it's written. A relative one has the largest as 100. Brackets give the direction of the field that is absorbed. Only the main shares of the kinetic energy are given.", "The remaining notes are on the crystal's structure and ground state.", "The gap in r²SCAN is typically 20 to 30% too narrow, by our tests."], "caution": "Some of these results are doubtful; see the notes after them.", "structure": {"cell": {"a": 16.972, "b": 11.986, "c": 11.945, "beta": 134.74}, "sites": [["Ca", "2a", 0, 0, 0], ["Ca", "2a", 0, 0.4742, 0], ["Ca", "2b", 0, 0.7275, 0.5], ["Ca", "4c", 0.1124, 0.8637, 0.8609], ["Ca", "4c", 0.1338, 0.3558, 0.3882], ["Ca", "4c", 0.2477, 0.1111, 0.6321], ["Ca", "4c", 0.2499, 0.6098, 0.8871], ["Al", "2a", 0, 0.7359, 0], ["Al", "2b", 0, 0.9886, 0.5], ["Al", "4c", 0.017, 0.5936, 0.2498], ["Al", "4c", 0.0176, 0.1269, 0.2868], ["Al", "4c", 0.1255, 0.3592, 0.8735], ["Al", "4c", 0.2263, 0.8772, 0.2124], ["Al", "4c", 0.2325, 0.8434, 0.7496], ["Al", "4c", 0.2492, 0.6098, 0.6251], ["O", "4c", 0.0325, 0.2602, 0.7382], ["O", "4c", 0.0434, 0.4652, 0.8492], ["O", "4c", 0.0556, 0.6449, 0.1548], ["O", "4c", 0.0622, 0.0582, 0.4525], ["O", "4c", 0.0644, 0.6787, 0.748], ["O", "4c", 0.0683, 0.0458, 0.8844], ["O", "4c", 0.0948, 0.8274, 0.034], ["O", "4c", 0.1008, 0.8968, 0.6555], ["O", "4c", 0.1475, 0.5534, 0.436], ["O", "4c", 0.1497, 0.1633, 0.3613], ["O", "4c", 0.1805, 0.4235, 0.2456], ["O", "4c", 0.1918, 0.0145, 0.2232], ["O", "4c", 0.1926, 0.7106, 0.6571], ["O", "4c", 0.2148, 0.4128, 0.8607], ["O", "4c", 0.2174, 0.3052, 0.0659], ["O", "4c", 0.2189, 0.2957, 0.6302]], "relaxed_in": "r²SCAN", "starting_structure": "a calculated one from the Materials Project"}, "values": {"infrared_active_lines": 168, "strongest_line_cm-1": 847, "its_intensity_km_per_mol": 2558, "total_intensity_km_per_mol": 33275, "highest_polar_longitudinal_frequency_cm-1": 987, "lines": [{"frequency_cm-1": 87, "symmetry": "B (⊥ b)", "relative_intensity": 0, "raman_active": true, "kinetic_energy": "O 60%, Ca 21%, Al 19%"}, {"frequency_cm-1": 99, "symmetry": "A (∥ b)", "relative_intensity": 0, "raman_active": true, "kinetic_energy": "O 48%, Ca 36%, Al 16%"}, {"frequency_cm-1": 99, "symmetry": "B (⊥ b)", "relative_intensity": 0, "raman_active": true, "kinetic_energy": "O 53%, Ca 30%, Al 17%"}, {"frequency_cm-1": 117, "symmetry": "B (⊥ b)", "relative_intensity": 0, "raman_active": true, "kinetic_energy": "O 57%, Al 22%, Ca 21%"}, {"frequency_cm-1": 117, "symmetry": "A (∥ b)", "relative_intensity": 0, "raman_active": true, "kinetic_energy": "O 59%, Al 24%, Ca 16%"}, {"frequency_cm-1": 123, "symmetry": "A (∥ b)", "relative_intensity": 0, "raman_active": true, "kinetic_energy": "Ca 45%, O 43%"}, {"frequency_cm-1": 125, "symmetry": "B (⊥ b)", "relative_intensity": 0, "raman_active": true, "kinetic_energy": "Ca 48%, O 40%"}, {"frequency_cm-1": 134, "symmetry": "B (⊥ b)", "relative_intensity": 0, "raman_active": true, "kinetic_energy": "O 53%, Al 25%, Ca 22%"}, {"frequency_cm-1": 135, "symmetry": "A (∥ b)", "relative_intensity": 0, "raman_active": true, "kinetic_energy": "Ca 44%, O 38%, Al 18%"}, {"frequency_cm-1": 139, "symmetry": "B (⊥ b)", "relative_intensity": 0, "raman_active": true, "kinetic_energy": "Ca 43%, O 42%"}, {"frequency_cm-1": 142, "symmetry": "B (⊥ b)", "relative_intensity": 0, "raman_active": true, "kinetic_energy": "O 58%, Al 23%, Ca 19%"}, {"frequency_cm-1": 143, "symmetry": "A (∥ b)", "relative_intensity": 0, "raman_active": true, "kinetic_energy": "Ca 56%, O 28%, Al 16%"}, {"frequency_cm-1": 149, "symmetry": "A (∥ b)", "relative_intensity": 0, "raman_active": true, "kinetic_energy": "O 44%, Ca 42%"}, {"frequency_cm-1": 152, "symmetry": "B (⊥ b)", "relative_intensity": 0, "raman_active": true, "kinetic_energy": "Ca 53%, O 34%"}, {"frequency_cm-1": 153, "symmetry": "A (∥ b)", "relative_intensity": 0, "raman_active": true, "kinetic_energy": "Ca 59%, O 27%"}, {"frequency_cm-1": 155, "symmetry": "B (⊥ b)", "relative_intensity": 0, "raman_active": true, "kinetic_energy": "Ca 48%, O 32%, Al 20%"}, {"frequency_cm-1": 158, "symmetry": "A (∥ b)", "relative_intensity": 0, "raman_active": true, "kinetic_energy": "O 43%, Ca 39%, Al 18%"}, {"frequency_cm-1": 161, "symmetry": "B (⊥ b)", "relative_intensity": 2, "raman_active": true, "kinetic_energy": "Ca 53%, O 36%"}, {"frequency_cm-1": 166, "symmetry": "A (∥ b)", "relative_intensity": 0, "raman_active": true, "kinetic_energy": "Ca 45%, O 37%, Al 18%"}, {"frequency_cm-1": 170, "symmetry": "A (∥ b)", "relative_intensity": 5, "raman_active": true, "kinetic_energy": "Ca 63%, O 24%"}, {"frequency_cm-1": 172, "symmetry": "B (⊥ b)", "relative_intensity": 6, "raman_active": true, "kinetic_energy": "Ca 59%, O 28%"}, {"frequency_cm-1": 175, "symmetry": "B (⊥ b)", "relative_intensity": 4, "raman_active": true, "kinetic_energy": "Ca 52%, O 34%"}, {"frequency_cm-1": 175, "symmetry": "A (∥ b)", "relative_intensity": 4, "raman_active": true, "kinetic_energy": "Ca 68%, O 24%"}, {"frequency_cm-1": 178, "symmetry": "B (⊥ b)", "relative_intensity": 2, "raman_active": true, "kinetic_energy": "Ca 62%, O 28%"}, {"frequency_cm-1": 179, "symmetry": "A (∥ b)", "relative_intensity": 0, "raman_active": true, "kinetic_energy": "Ca 59%, O 29%"}, {"frequency_cm-1": 183, "symmetry": "B (⊥ b)", "relative_intensity": 2, "raman_active": true, "kinetic_energy": "Ca 42%, O 40%, Al 18%"}, {"frequency_cm-1": 185, "symmetry": "B (⊥ b)", "relative_intensity": 0, "raman_active": true, "kinetic_energy": "Ca 59%, O 30%"}, {"frequency_cm-1": 185, "symmetry": "A (∥ b)", "relative_intensity": 0, "raman_active": true, "kinetic_energy": "Ca 50%, O 36%"}, {"frequency_cm-1": 187, "symmetry": "A (∥ b)", "relative_intensity": 3, "raman_active": true, "kinetic_energy": "Ca 48%, O 37%, Al 16%"}, {"frequency_cm-1": 187, "symmetry": "B (⊥ b)", "relative_intensity": 2, "raman_active": true, "kinetic_energy": "Ca 59%, O 32%"}, {"frequency_cm-1": 194, "symmetry": "B (⊥ b)", "relative_intensity": 1, "raman_active": true, "kinetic_energy": "O 46%, Ca 44%"}, {"frequency_cm-1": 195, "symmetry": "A (∥ b)", "relative_intensity": 0, "raman_active": true, "kinetic_energy": "Ca 57%, O 38%"}, {"frequency_cm-1": 200, "symmetry": "B (⊥ b)", "relative_intensity": 4, "raman_active": true, "kinetic_energy": "Ca 61%, O 31%"}, {"frequency_cm-1": 203, "symmetry": "A (∥ b)", "relative_intensity": 2, "raman_active": true, "kinetic_energy": "O 51%, Al 25%, Ca 24%"}, {"frequency_cm-1": 205, "symmetry": "B (⊥ b)", "relative_intensity": 0, "raman_active": true, "kinetic_energy": "Ca 62%, O 29%"}, {"frequency_cm-1": 209, "symmetry": "A (∥ b)", "relative_intensity": 1, "raman_active": true, "kinetic_energy": "Ca 62%, O 31%"}, {"frequency_cm-1": 214, "symmetry": "B (⊥ b)", "relative_intensity": 2, "raman_active": true, "kinetic_energy": "O 56%, Ca 35%"}, {"frequency_cm-1": 214, "symmetry": "A (∥ b)", "relative_intensity": 2, "raman_active": true, "kinetic_energy": "O 52%, Ca 32%, Al 17%"}, {"frequency_cm-1": 216, "symmetry": "B (⊥ b)", "relative_intensity": 12, "raman_active": true, "kinetic_energy": "O 54%, Ca 34%"}, {"frequency_cm-1": 221, "symmetry": "B (⊥ b)", "relative_intensity": 7, "raman_active": true, "kinetic_energy": "Ca 46%, O 44%"}, {"frequency_cm-1": 221, "symmetry": "A (∥ b)", "relative_intensity": 3, "raman_active": true, "kinetic_energy": "Ca 40%, O 40%, Al 20%"}, {"frequency_cm-1": 227, "symmetry": "B (⊥ b)", "relative_intensity": 7, "raman_active": true, "kinetic_energy": "O 54%, Ca 30%, Al 16%"}, {"frequency_cm-1": 232, "symmetry": "A (∥ b)", "relative_intensity": 4, "raman_active": true, "kinetic_energy": "O 53%, Ca 32%, Al 15%"}, {"frequency_cm-1": 234, "symmetry": "B (⊥ b)", "relative_intensity": 4, "raman_active": true, "kinetic_energy": "O 63%, Al 19%, Ca 18%"}, {"frequency_cm-1": 236, "symmetry": "A (∥ b)", "relative_intensity": 2, "raman_active": true, "kinetic_energy": "O 51%, Ca 31%, Al 18%"}, {"frequency_cm-1": 238, "symmetry": "B (⊥ b)", "relative_intensity": 8, "raman_active": true, "kinetic_energy": "Ca 53%, O 36%"}, {"frequency_cm-1": 241, "symmetry": "A (∥ b)", "relative_intensity": 4, "raman_active": true, "kinetic_energy": "O 49%, Ca 41%"}, {"frequency_cm-1": 245, "symmetry": "A (∥ b)", "relative_intensity": 2, "raman_active": true, "kinetic_energy": "O 52%, Ca 35%"}, {"frequency_cm-1": 249, "symmetry": "B (⊥ b)", "relative_intensity": 6, "raman_active": true, "kinetic_energy": "O 48%, Ca 32%, Al 20%"}, {"frequency_cm-1": 253, "symmetry": "A (∥ b)", "relative_intensity": 6, "raman_active": true, "kinetic_energy": "O 51%, Ca 38%"}, {"frequency_cm-1": 254, "symmetry": "A (∥ b)", "relative_intensity": 0, "raman_active": true, "kinetic_energy": "O 48%, Ca 42%"}, {"frequency_cm-1": 256, "symmetry": "B (⊥ b)", "relative_intensity": 3, "raman_active": true, "kinetic_energy": "Ca 62%, O 26%"}, {"frequency_cm-1": 259, "symmetry": "B (⊥ b)", "relative_intensity": 2, "raman_active": true, "kinetic_energy": "Ca 52%, O 40%"}, {"frequency_cm-1": 261, "symmetry": "A (∥ b)", "relative_intensity": 2, "raman_active": true, "kinetic_energy": "Ca 45%, O 42%"}, {"frequency_cm-1": 263, "symmetry": "B (⊥ b)", "relative_intensity": 5, "raman_active": true, "kinetic_energy": "Ca 52%, O 41%"}, {"frequency_cm-1": 264, "symmetry": "A (∥ b)", "relative_intensity": 2, "raman_active": true, "kinetic_energy": "O 55%, Ca 27%, Al 18%"}, {"frequency_cm-1": 265, "symmetry": "B (⊥ b)", "relative_intensity": 8, "raman_active": true, "kinetic_energy": "Ca 48%, O 44%"}, {"frequency_cm-1": 268, "symmetry": "B (⊥ b)", "relative_intensity": 3, "raman_active": true, "kinetic_energy": "O 51%, Ca 44%"}, {"frequency_cm-1": 271, "symmetry": "A (∥ b)", "relative_intensity": 6, "raman_active": true, "kinetic_energy": "O 58%, Ca 21%, Al 21%"}, {"frequency_cm-1": 271, "symmetry": "B (⊥ b)", "relative_intensity": 4, "raman_active": true, "kinetic_energy": "O 67%, Ca 19%"}, {"frequency_cm-1": 275, "symmetry": "B (⊥ b)", "relative_intensity": 1, "raman_active": true, "kinetic_energy": "O 59%, Ca 27%"}, {"frequency_cm-1": 275, "symmetry": "A (∥ b)", "relative_intensity": 8, "raman_active": true, "kinetic_energy": "O 52%, Ca 34%"}, {"frequency_cm-1": 279, "symmetry": "A (∥ b)", "relative_intensity": 2, "raman_active": true, "kinetic_energy": "O 45%, Ca 37%, Al 18%"}, {"frequency_cm-1": 283, "symmetry": "A (∥ b)", "relative_intensity": 0, "raman_active": true, "kinetic_energy": "O 62%, Al 23%"}, {"frequency_cm-1": 284, "symmetry": "B (⊥ b)", "relative_intensity": 3, "raman_active": true, "kinetic_energy": "O 59%, Ca 28%"}, {"frequency_cm-1": 286, "symmetry": "B (⊥ b)", "relative_intensity": 2, "raman_active": true, "kinetic_energy": "O 57%, Ca 28%"}, {"frequency_cm-1": 290, "symmetry": "B (⊥ b)", "relative_intensity": 2, "raman_active": true, "kinetic_energy": "O 57%, Ca 26%, Al 17%"}, {"frequency_cm-1": 291, "symmetry": "A (∥ b)", "relative_intensity": 2, "raman_active": true, "kinetic_energy": "O 70%, Ca 16%"}, {"frequency_cm-1": 292, "symmetry": "A (∥ b)", "relative_intensity": 0, "raman_active": true, "kinetic_energy": "O 80%"}, {"frequency_cm-1": 301, "symmetry": "B (⊥ b)", "relative_intensity": 0, "raman_active": true, "kinetic_energy": "O 57%, Ca 24%, Al 18%"}, {"frequency_cm-1": 304, "symmetry": "A (∥ b)", "relative_intensity": 3, "raman_active": true, "kinetic_energy": "O 69%, Al 23%"}, {"frequency_cm-1": 306, "symmetry": "B (⊥ b)", "relative_intensity": 8, "raman_active": true, "kinetic_energy": "O 65%, Al 20%, Ca 16%"}, {"frequency_cm-1": 308, "symmetry": "A (∥ b)", "relative_intensity": 1, "raman_active": true, "kinetic_energy": "O 76%"}, {"frequency_cm-1": 311, "symmetry": "A (∥ b)", "relative_intensity": 0, "raman_active": true, "kinetic_energy": "O 76%"}, {"frequency_cm-1": 313, "symmetry": "B (⊥ b)", "relative_intensity": 7, "raman_active": true, "kinetic_energy": "O 67%, Al 19%"}, {"frequency_cm-1": 318, "symmetry": "A (∥ b)", "relative_intensity": 0, "raman_active": true, "kinetic_energy": "O 81%"}, {"frequency_cm-1": 322, "symmetry": "B (⊥ b)", "relative_intensity": 0, "raman_active": true, "kinetic_energy": "O 58%, Al 27%, Ca 16%"}, {"frequency_cm-1": 331, "symmetry": "B (⊥ b)", "relative_intensity": 11, "raman_active": true, "kinetic_energy": "O 60%, Al 25%, Ca 15%"}, {"frequency_cm-1": 335, "symmetry": "B (⊥ b)", "relative_intensity": 31, "raman_active": true, "kinetic_energy": "O 60%, Ca 20%, Al 19%"}, {"frequency_cm-1": 335, "symmetry": "A (∥ b)", "relative_intensity": 0, "raman_active": true, "kinetic_energy": "O 77%"}, {"frequency_cm-1": 338, "symmetry": "A (∥ b)", "relative_intensity": 10, "raman_active": true, "kinetic_energy": "O 58%, Al 26%, Ca 16%"}, {"frequency_cm-1": 342, "symmetry": "B (⊥ b)", "relative_intensity": 25, "raman_active": true, "kinetic_energy": "O 60%, Al 22%, Ca 18%"}, {"frequency_cm-1": 344, "symmetry": "A (∥ b)", "relative_intensity": 6, "raman_active": true, "kinetic_energy": "O 55%, Al 29%, Ca 17%"}, {"frequency_cm-1": 348, "symmetry": "B (⊥ b)", "relative_intensity": 7, "raman_active": true, "kinetic_energy": "O 50%, Al 27%, Ca 23%"}, {"frequency_cm-1": 348, "symmetry": "A (∥ b)", "relative_intensity": 13, "raman_active": true, "kinetic_energy": "O 53%, Al 26%, Ca 21%"}, {"frequency_cm-1": 355, "symmetry": "B (⊥ b)", "relative_intensity": 0, "raman_active": true, "kinetic_energy": "O 51%, Al 30%, Ca 19%"}, {"frequency_cm-1": 363, "symmetry": "B (⊥ b)", "relative_intensity": 1, "raman_active": true, "kinetic_energy": "O 59%, Al 37%"}, {"frequency_cm-1": 371, "symmetry": "A (∥ b)", "relative_intensity": 3, "raman_active": true, "kinetic_energy": "O 73%, Al 22%"}, {"frequency_cm-1": 374, "symmetry": "B (⊥ b)", "relative_intensity": 0, "raman_active": true, "kinetic_energy": "O 64%, Al 31%"}, {"frequency_cm-1": 383, "symmetry": "B (⊥ b)", "relative_intensity": 0, "raman_active": true, "kinetic_energy": "O 71%, Al 23%"}, {"frequency_cm-1": 384, "symmetry": "A (∥ b)", "relative_intensity": 11, "raman_active": true, "kinetic_energy": "O 77%, Al 20%"}, {"frequency_cm-1": 388, "symmetry": "A (∥ b)", "relative_intensity": 4, "raman_active": true, "kinetic_energy": "O 68%, Al 29%"}, {"frequency_cm-1": 392, "symmetry": "A (∥ b)", "relative_intensity": 4, "raman_active": true, "kinetic_energy": "O 80%, Al 16%"}, {"frequency_cm-1": 396, "symmetry": "B (⊥ b)", "relative_intensity": 8, "raman_active": true, "kinetic_energy": "O 67%, Al 28%"}, {"frequency_cm-1": 398, "symmetry": "A (∥ b)", "relative_intensity": 0, "raman_active": true, "kinetic_energy": "O 82%"}, {"frequency_cm-1": 401, "symmetry": "B (⊥ b)", "relative_intensity": 11, "raman_active": true, "kinetic_energy": "O 66%, Al 31%"}, {"frequency_cm-1": 402, "symmetry": "B (⊥ b)", "relative_intensity": 7, "raman_active": true, "kinetic_energy": "O 76%, Al 20%"}, {"frequency_cm-1": 405, "symmetry": "A (∥ b)", "relative_intensity": 0, "raman_active": true, "kinetic_energy": "O 79%, Al 15%"}, {"frequency_cm-1": 411, "symmetry": "B (⊥ b)", "relative_intensity": 10, "raman_active": true, "kinetic_energy": "O 76%, Al 19%"}, {"frequency_cm-1": 412, "symmetry": "A (∥ b)", "relative_intensity": 5, "raman_active": true, "kinetic_energy": "O 66%, Al 32%"}, {"frequency_cm-1": 413, "symmetry": "B (⊥ b)", "relative_intensity": 4, "raman_active": true, "kinetic_energy": "O 74%, Al 25%"}, {"frequency_cm-1": 415, "symmetry": "A (∥ b)", "relative_intensity": 2, "raman_active": true, "kinetic_energy": "O 64%, Al 33%"}, {"frequency_cm-1": 422, "symmetry": "B (⊥ b)", "relative_intensity": 15, "raman_active": true, "kinetic_energy": "O 74%, Al 23%"}, {"frequency_cm-1": 428, "symmetry": "B (⊥ b)", "relative_intensity": 11, "raman_active": true, "kinetic_energy": "O 74%, Al 23%"}, {"frequency_cm-1": 430, "symmetry": "A (∥ b)", "relative_intensity": 4, "raman_active": true, "kinetic_energy": "O 76%, Al 22%"}, {"frequency_cm-1": 434, "symmetry": "A (∥ b)", "relative_intensity": 0, "raman_active": true, "kinetic_energy": "O 78%, Al 21%"}, {"frequency_cm-1": 439, "symmetry": "B (⊥ b)", "relative_intensity": 15, "raman_active": true, "kinetic_energy": "O 77%, Al 19%"}, {"frequency_cm-1": 440, "symmetry": "A (∥ b)", "relative_intensity": 5, "raman_active": true, "kinetic_energy": "O 78%, Al 19%"}, {"frequency_cm-1": 446, "symmetry": "A (∥ b)", "relative_intensity": 35, "raman_active": true, "kinetic_energy": "O 76%, Al 22%"}, {"frequency_cm-1": 451, "symmetry": "A (∥ b)", "relative_intensity": 16, "raman_active": true, "kinetic_energy": "O 62%, Al 32%"}, {"frequency_cm-1": 453, "symmetry": "B (⊥ b)", "relative_intensity": 48, "raman_active": true, "kinetic_energy": "O 60%, Al 36%"}, {"frequency_cm-1": 464, "symmetry": "B (⊥ b)", "relative_intensity": 24, "raman_active": true, "kinetic_energy": "O 63%, Al 31%"}, {"frequency_cm-1": 498, "symmetry": "B (⊥ b)", "relative_intensity": 0, "raman_active": true, "kinetic_energy": "O 55%, Al 41%"}, {"frequency_cm-1": 508, "symmetry": "A (∥ b)", "relative_intensity": 0, "raman_active": true, "kinetic_energy": "O 64%, Al 33%"}, {"frequency_cm-1": 513, "symmetry": "B (⊥ b)", "relative_intensity": 3, "raman_active": true, "kinetic_energy": "O 56%, Al 41%"}, {"frequency_cm-1": 521, "symmetry": "A (∥ b)", "relative_intensity": 0, "raman_active": true, "kinetic_energy": "O 67%, Al 31%"}, {"frequency_cm-1": 533, "symmetry": "A (∥ b)", "relative_intensity": 0, "raman_active": true, "kinetic_energy": "O 59%, Al 39%"}, {"frequency_cm-1": 542, "symmetry": "A (∥ b)", "relative_intensity": 0, "raman_active": true, "kinetic_energy": "O 61%, Al 37%"}, {"frequency_cm-1": 565, "symmetry": "A (∥ b)", "relative_intensity": 20, "raman_active": true, "kinetic_energy": "O 56%, Al 43%"}, {"frequency_cm-1": 566, "symmetry": "B (⊥ b)", "relative_intensity": 19, "raman_active": true, "kinetic_energy": "O 57%, Al 42%"}, {"frequency_cm-1": 576, "symmetry": "B (⊥ b)", "relative_intensity": 5, "raman_active": true, "kinetic_energy": "Al 51%, O 47%"}, {"frequency_cm-1": 578, "symmetry": "B (⊥ b)", "relative_intensity": 17, "raman_active": true, "kinetic_energy": "O 56%, Al 43%"}, {"frequency_cm-1": 579, "symmetry": "A (∥ b)", "relative_intensity": 2, "raman_active": true, "kinetic_energy": "Al 53%, O 46%"}, {"frequency_cm-1": 589, "symmetry": "B (⊥ b)", "relative_intensity": 3, "raman_active": true, "kinetic_energy": "Al 53%, O 46%"}, {"frequency_cm-1": 590, "symmetry": "A (∥ b)", "relative_intensity": 0, "raman_active": true, "kinetic_energy": "O 68%, Al 32%"}, {"frequency_cm-1": 602, "symmetry": "B (⊥ b)", "relative_intensity": 12, "raman_active": true, "kinetic_energy": "Al 67%, O 32%", "motion": "stretches Al–O"}, {"frequency_cm-1": 602, "symmetry": "A (∥ b)", "relative_intensity": 3, "raman_active": true, "kinetic_energy": "Al 67%, O 32%", "motion": "stretches Al–O"}, {"frequency_cm-1": 606, "symmetry": "B (⊥ b)", "relative_intensity": 2, "raman_active": true, "kinetic_energy": "Al 66%, O 33%", "motion": "stretches Al–O"}, {"frequency_cm-1": 613, "symmetry": "A (∥ b)", "relative_intensity": 0, "raman_active": true, "kinetic_energy": "Al 68%, O 31%", "motion": "stretches Al–O"}, {"frequency_cm-1": 618, "symmetry": "B (⊥ b)", "relative_intensity": 2, "raman_active": true, "kinetic_energy": "Al 70%, O 28%", "motion": "stretches Al–O"}, {"frequency_cm-1": 624, "symmetry": "B (⊥ b)", "relative_intensity": 0, "raman_active": true, "kinetic_energy": "Al 64%, O 34%", "motion": "stretches Al–O"}, {"frequency_cm-1": 629, "symmetry": "A (∥ b)", "relative_intensity": 0, "raman_active": true, "kinetic_energy": "Al 65%, O 34%", "motion": "stretches Al–O"}, {"frequency_cm-1": 633, "symmetry": "A (∥ b)", "relative_intensity": 3, "raman_active": true, "kinetic_energy": "Al 67%, O 32%", "motion": "stretches Al–O"}, {"frequency_cm-1": 636, "symmetry": "B (⊥ b)", "relative_intensity": 0, "raman_active": true, "kinetic_energy": "Al 55%, O 44%", "motion": "stretches Al–O"}, {"frequency_cm-1": 649, "symmetry": "A (∥ b)", "relative_intensity": 0, "raman_active": true, "kinetic_energy": "Al 72%, O 27%", "motion": "stretches Al–O"}, {"frequency_cm-1": 678, "symmetry": "B (⊥ b)", "relative_intensity": 2, "raman_active": true, "kinetic_energy": "Al 69%, O 30%", "motion": "stretches Al–O"}, {"frequency_cm-1": 766, "symmetry": "B (⊥ b)", "relative_intensity": 33, "raman_active": true, "kinetic_energy": "O 58%, Al 41%", "motion": "stretches Al–O"}, {"frequency_cm-1": 766, "symmetry": "A (∥ b)", "relative_intensity": 7, "raman_active": true, "kinetic_energy": "O 65%, Al 34%", "motion": "stretches Al–O"}, {"frequency_cm-1": 780, "symmetry": "A (∥ b)", "relative_intensity": 32, "raman_active": true, "kinetic_energy": "O 63%, Al 37%", "motion": "stretches Al–O"}, {"frequency_cm-1": 784, "symmetry": "B (⊥ b)", "relative_intensity": 47, "raman_active": true, "kinetic_energy": "O 59%, Al 41%", "motion": "stretches Al–O"}, {"frequency_cm-1": 805, "symmetry": "B (⊥ b)", "relative_intensity": 18, "raman_active": true, "kinetic_energy": "O 74%, Al 26%", "motion": "stretches Al–O"}, {"frequency_cm-1": 812, "symmetry": "A (∥ b)", "relative_intensity": 28, "raman_active": true, "kinetic_energy": "O 75%, Al 25%", "motion": "stretches Al–O"}, {"frequency_cm-1": 812, "symmetry": "B (⊥ b)", "relative_intensity": 40, "raman_active": true, "kinetic_energy": "O 67%, Al 33%", "motion": "stretches Al–O"}, {"frequency_cm-1": 815, "symmetry": "B (⊥ b)", "relative_intensity": 15, "raman_active": true, "kinetic_energy": "O 71%, Al 29%", "motion": "stretches Al–O"}, {"frequency_cm-1": 823, "symmetry": "A (∥ b)", "relative_intensity": 22, "raman_active": true, "kinetic_energy": "O 66%, Al 34%", "motion": "stretches Al–O"}, {"frequency_cm-1": 824, "symmetry": "B (⊥ b)", "relative_intensity": 43, "raman_active": true, "kinetic_energy": "O 74%, Al 26%", "motion": "stretches Al–O"}, {"frequency_cm-1": 831, "symmetry": "B (⊥ b)", "relative_intensity": 94, "raman_active": true, "kinetic_energy": "O 74%, Al 26%", "motion": "stretches Al–O"}, {"frequency_cm-1": 835, "symmetry": "A (∥ b)", "relative_intensity": 6, "raman_active": true, "kinetic_energy": "O 73%, Al 27%", "motion": "stretches Al–O"}, {"frequency_cm-1": 840, "symmetry": "A (∥ b)", "relative_intensity": 73, "raman_active": true, "kinetic_energy": "O 72%, Al 28%", "motion": "stretches Al–O"}, {"frequency_cm-1": 847, "symmetry": "A (∥ b)", "relative_intensity": 2, "raman_active": true, "kinetic_energy": "O 72%, Al 28%", "motion": "stretches Al–O"}, {"frequency_cm-1": 847, "symmetry": "B (⊥ b)", "relative_intensity": 100, "raman_active": true, "kinetic_energy": "O 73%, Al 27%", "motion": "stretches Al–O"}, {"frequency_cm-1": 848, "symmetry": "B (⊥ b)", "relative_intensity": 6, "raman_active": true, "kinetic_energy": "O 72%, Al 28%", "motion": "stretches Al–O"}, {"frequency_cm-1": 855, "symmetry": "A (∥ b)", "relative_intensity": 28, "raman_active": true, "kinetic_energy": "O 71%, Al 29%", "motion": "stretches Al–O"}, {"frequency_cm-1": 875, "symmetry": "A (∥ b)", "relative_intensity": 1, "raman_active": true, "kinetic_energy": "O 74%, Al 26%", "motion": "stretches Al–O"}, {"frequency_cm-1": 878, "symmetry": "B (⊥ b)", "relative_intensity": 7, "raman_active": true, "kinetic_energy": "O 74%, Al 25%", "motion": "stretches Al–O"}, {"frequency_cm-1": 879, "symmetry": "A (∥ b)", "relative_intensity": 3, "raman_active": true, "kinetic_energy": "O 79%, Al 20%", "motion": "stretches Al–O"}, {"frequency_cm-1": 888, "symmetry": "B (⊥ b)", "relative_intensity": 9, "raman_active": true, "kinetic_energy": "O 77%, Al 23%", "motion": "stretches Al–O"}, {"frequency_cm-1": 888, "symmetry": "A (∥ b)", "relative_intensity": 0, "raman_active": true, "kinetic_energy": "O 81%, Al 18%", "motion": "stretches Al–O"}, {"frequency_cm-1": 892, "symmetry": "B (⊥ b)", "relative_intensity": 9, "raman_active": true, "kinetic_energy": "O 80%, Al 20%", "motion": "stretches Al–O"}, {"frequency_cm-1": 895, "symmetry": "A (∥ b)", "relative_intensity": 0, "raman_active": true, "kinetic_energy": "O 74%, Al 26%", "motion": "stretches Al–O"}, {"frequency_cm-1": 898, "symmetry": "A (∥ b)", "relative_intensity": 0, "raman_active": true, "kinetic_energy": "O 82%, Al 17%", "motion": "stretches Al–O"}, {"frequency_cm-1": 905, "symmetry": "B (⊥ b)", "relative_intensity": 0, "raman_active": true, "kinetic_energy": "O 75%, Al 25%", "motion": "stretches Al–O"}, {"frequency_cm-1": 915, "symmetry": "B (⊥ b)", "relative_intensity": 1, "raman_active": true, "kinetic_energy": "O 76%, Al 23%", "motion": "stretches Al–O"}, {"frequency_cm-1": 924, "symmetry": "A (∥ b)", "relative_intensity": 0, "raman_active": true, "kinetic_energy": "O 74%, Al 25%", "motion": "stretches Al–O"}, {"frequency_cm-1": 925, "symmetry": "A (∥ b)", "relative_intensity": 4, "raman_active": true, "kinetic_energy": "O 79%, Al 21%", "motion": "stretches Al–O"}, {"frequency_cm-1": 936, "symmetry": "B (⊥ b)", "relative_intensity": 18, "raman_active": true, "kinetic_energy": "O 73%, Al 27%", "motion": "stretches Al–O"}, {"frequency_cm-1": 974, "symmetry": "A (∥ b)", "relative_intensity": 18, "raman_active": true, "kinetic_energy": "O 77%, Al 22%", "motion": "stretches Al–O"}, {"frequency_cm-1": 980, "symmetry": "B (⊥ b)", "relative_intensity": 7, "raman_active": true, "kinetic_energy": "O 77%, Al 23%", "motion": "stretches Al–O"}]}, "ground_state": {"method": "r²SCAN", "program": "dft", "energy_above_hull_meV_per_atom": 14, "magnetic_order": "none"}, "notes_on_the_results": {"notes": ["The second strongest line, at 831 cm⁻¹, is 94% as strong as the strongest, so a small error could make them change places.", "The Born charges, as means over directions and each element's atoms, are 2.22 for Ca, 2.41 for Al and −1.82 for O. A line's dipole needn't follow from the mean Born charges, since their principal values run from 1.78 to 2.82 for Ca and from −2.46 to −1.11 for O."]}, "run_times": {"this_property": ["r²SCAN DFPT Γ-point phonons, permittivity and Born charges with their ground state (57 atoms, 16 k-points, further k-points of its own for the field's response): 6.4 min on 16 vCPUs (AMD EPYC)."]}}